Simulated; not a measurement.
{"formula": "CeAuBr6", "space_group": "C2/m", "property": "refractive index and optical absorption", "method": {"name": "r²SCAN+rVV10 by independent particles, moved to HSE06's gap, without excitons, local fields, phonons or spin–orbit coupling", "program": "dft", "known_error": "We have no test on magnets, and in our tests on 54 other crystals with direct gaps over 1.2 eV, it missed the refractive index measured below the gap by 3% on average."}, "notes": ["The onsets share the error of HSE06's gap. We have no test on such magnets, and in our tests on 44 magnetic insulators of 3d metals HSE06 missed the measured gap by 0.7 eV on average.", "The remaining notes are on the crystal's structure and ground state.", "r²SCAN leaves the 4f electron of trivalent Ce at the Fermi level, which can make an insulator a metal. A partly filled 4f shell has several states in r²SCAN, and a calculation can end in one that is up to 0.1 eV per atom above the lowest.", "Without a U, the gap in r²SCAN+rVV10 of a compound with moments on an open d shell can be several times too narrow.", "r²SCAN+rVV10 can choose the wrong magnetic order, or give one to a crystal that really has none."], "caution": "Some of these results are doubtful; see the notes after them.", "values": {"refractive_index_at_long_wavelengths": 2.48, "electronic_permittivity": 6.14, "refractive_index_at_589_nm": 2.29, "refractive_index_at_589_nm_by_polarisation": {"at 28° from c": 1.99, "along b": 2.36, "at 38° from a": 2.48}, "birefringence_at_long_wavelengths": 0.726, "birefringence_at_589_nm": 0.491, "abbe_number": null, "onset_of_direct_absorption_at_1_per_μm_eV": 1.17, "onset_above_band_gap_eV": 0.2, "onset_of_direct_absorption_at_10_per_μm_eV": 1.18, "direct_absorption_at_589_nm_per_μm": 0.59, "efficiency_of_an_ideal_solar_cell_0.5_μm_thick_by_direct_absorption_percent": 23.0}, "structure": {"cell": {"a": 6.876, "b": 11.236, "c": 6.899, "beta": 99.72}, "sites": [["Ce", "2a", 0, 0, 0], ["Au", "2c", 0, 0, 0.5], ["Br", "4i", 0.3567, 0, 0.2379], ["Br", "8j", 0.1414, 0.1657, 0.7417]], "relaxed_in": "r²SCAN+rVV10", "starting_structure": "a calculated one from the Alexandria database"}, "ground_state": {"method": "r²SCAN+rVV10", "program": "dft", "energy_above_hull_meV_per_atom": 90, "magnetic_order": "antiferromagnetic"}, "notes_on_the_results": {"notes": ["Every transition is moved up by 0.89 eV, which makes the least direct gap 1.17 eV, as in HSE06. The band gap in HSE06 is 0.97 eV, and without phonons nothing is absorbed between the two.", "The transition across r²SCAN+rVV10's least direct gap is weak: its Kane energy 2|p|²/m is 0.15 eV, as a mean over polarisations. No transition at that point up to 3.0 eV higher has a mean Kane energy of 1 eV. But absorption is strong just above that gap, so the transition across the least direct gap doesn't describe the edge.", "Some polarisation reaches 1 per μm at 1.17 eV, and at 1.39 eV all of them do, a spread of 0.21 eV. The first polarisation lies along c and the last at 5° from a, 84° apart.", "Up to 8 eV, the mean ε₂, smoothed by 0.1 eV, has peaks of 6.3 at 1.3 eV, 3.9 at 2.8 eV, 4.0 at 4.6 eV and 3.6 at 6.2 eV.", "Light of 589 nm lies above the direct gap, so the index there is the real part of a complex one, which we haven't tested and which can change fast with the wavelength. The mean index rises by 0.7650 from 656 to 486 nm, for an Abbe number of 1.7, which doesn't count, since the crystal absorbs at or near those wavelengths.", "Sunlight (AM1.5G) offers 50.0 mA/cm² above the band gap of 0.97 eV, of which a film 500 nm thick on a mirror, with no reflection at its front, absorbs 37.2 by direct transitions. With only the radiative loss of a perfect absorber with that gap, a film's efficiency would be 23.0%. That is as uncertain as the absorption near the edge.", "The shift exceeds the gap that it corrects, so the strength of the absorption near the edge is uncertain. Where that absorption is strong, the index is uncertain too, even at long wavelengths. In a magnet one shift for all transitions is crude, and those within an ion's own shell, which colour many such crystals, are missing. Local fields would lower the index and the absorption most for light polarised perpendicular to its chains. If p, d or f levels of Au form a band edge, spin–orbit coupling mixes them, which can brighten a weak or forbidden transition, though not one that parity forbids, and can shrink the spread between polarisations. r²SCAN+rVV10 misplaces the f levels of Ce, so the transitions from or to them are unreliable.", "The remaining notes are on the crystal's structure and ground state.", "Its Ce comes out tetravalent, with no moment, which is doubtful in a compound without N, O, F or Cl: in our tests Ce was trivalent in all 30 such compounds that had a gap and a measured structure, though most of their formulas ask for that. So the real crystal, if it exists, may have moments on Ce, and then a narrower gap or none, whatever the method's usual error."]}, "run_times": {"this_property": ["HSE06 single point with band energies (16 atoms, 20 k-points, bands at 9 k-points, spin-polarised): 14 min on 16 vCPUs (Intel Xeon).", "PBEsol+U single point, 3 runs (16 atoms, 6 k-points, spin-polarised): 27 s to 1.7 min each on 4 vCPUs (Intel Xeon), summing to 3.0 min.", "PBEsol+U search for the lowest filling of the orbitals (16 atoms, 6 k-points, spin-polarised, light settings): 6.0 min on 4 vCPUs (Intel Xeon).", "HSE06 single point with band energies, with its SCF unconverged, 2 runs (16 atoms, 20 k-points, bands at 9 k-points, spin-polarised): 3.0 to 4.7 min each on 32 vCPUs (Intel Xeon).", "r²SCAN+rVV10 single point with independent-particle optics, 2 runs (16 atoms, 180 k-points, spin-polarised): 97 s (1 k-point for the optics, 46 empty bands) and 34 min (115 empty bands, k·p interpolation between the k-points) on 16 vCPUs.", "Together these used 18 vCPU-hours."]}}